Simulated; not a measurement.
{"material": "amorphous Al₂SiO₅", "defect": "holes trapped by the film itself, singly and as a closed-shell pair", "method": "These results are calculated by density functional theory, in the hybrid HSE06 unless a key names another functional. The film is modelled by 6 periodic cells, with no surface, which were chosen from 8 for a low energy, a wide gap and few dangling bonds. First the learned potential PET-MAD-S 1.6 quenched them from the melt at about 70 K/ps, with springs to keep hot anions from pairing. r²SCAN then aged each by keeping whichever of over 100 local disturbances lowered it, and r²SCAN+rVV10 relaxed it to zero stress. Plain r²SCAN then relaxed its atoms once more. Each site is one cell, with the deepest trap that was found in it at each charge. A pair can lie elsewhere than a single carrier, or switch several bonds, so U needn't be one trap's. Our plane-wave PAW DFT code relaxed each charge at fixed volume and spin, first in r²SCAN (500 eV) from distorted starts and from the neighbouring charges' structures, and then in HSE06 (450 eV) from the best of those, at the k-point (¼, ¼, ¼), with Γ too for the band edges. Spin–orbit coupling and zero-point motion are left out. Charged cells have Kumagai and Oba's correction, and vertical levels that of Gake et al., both in our own code, with the film's dielectric constants from perturbation theory in r²SCAN, at Γ in one to three of its cells.", "known_error": "In our tests, mostly on vacancies, H and main-group guests in oxides and nitrides, a site's thermodynamic level in HSE06 moved by 0.05 eV in VASP at the same structures (root mean square), by 0.2 in a cell four times as large, and by 0.2 with 60% more starts, which moved a mean of six sites by 0.1. Most hardly moved, and a few by 1 eV or more. Those starts moved HSE06's vertical levels by 0.4 eV, and formation energies in both HSE06 and r²SCAN by 0.2, apart from two sites in Si₃N₄. Where we compared them, HSE06's gaps of such cells lay from about 1.5 eV under measured ones (SiO₂ and AlN) to about 1 over (Nb₂O₅), so whether a level near an edge is in a real film's gap isn't settled.", "check_against_measurements": "In HSE06, eleven vertical levels in amorphous oxides were 0.9 eV from measured absorption, photoemission and detrapping energies (root mean square), which misses our bar of 0.6, though an absorption also has the attraction that these leave out. The error in a change was 1.2 eV, against 2.1 for predicting none. HSE06's thermodynamic levels in two silicate glasses failed against redox potentials in melts: under 80% of pairs were in order, and changes were worse than predicting none. A melt compensates each charge and these cells don't, and the errors follow the defect's charge, by about 1 eV for each unit.", "warnings": ["Some of these results are doubtful; see the notes after them."], "definitions": "A level is the Fermi level at which two relaxed charges are equal in energy, whatever barrier lies between them. A vertical level keeps the atoms of its first charge, and has no attraction between electron and hole. Each method's edges are its own highest filled and lowest empty levels of the same cell with nothing added. They can be tail states, and they and the film's own traps can lie on the miscoordinated atoms that a fast quench leaves. U is the level at which a charge gains an electron less that at which it loses one. A carrier counts as spread if under about half of it lies in a sphere of 15 atoms' volume. So small a cell can't hold a shallow, hydrogen-like state. A state with no unpaired electron is spin-restricted. Each method has its own state of each charge, which is the lowest that it found, except that one with a spread carrier has to be 0.7 eV lower to count. Charges that weren't tried can be lower, as the film itself can trap further carriers. A bond is any contact within 0.45 Å of the covalent radii's sum that no third atom bridges at over 80°. An atom's spin or share is that in its Voronoi cell.", "charges_tried": ["+2", "+1", "0"], "site": "3 of 6", "the_host_cells_atoms_by_number_of_bonds_in_r2scan": {"Al": {"4": 16, "5": 12}, "O": {"2": 29, "3": 41}, "Si": {"4": 13, "5": 1}}, "structure_before_relaxing_made_from_the_r2scan_host": {"lattice_angstrom": [[10.836, -0.052, -0.068], [-0.042, 11.033, 0.379], [-0.039, 0.373, 11.604]], "positions_angstrom": {"Al1": [4.49, 10.91, 2.69], "Al2": [7.6, 1.71, 7.31], "Al3": [3.92, 1.87, 10.89], "Al4": [9.33, 0.58, 4.63], "Al5": [1.07, 10.72, 7.01], "Al6": [8.08, 1.33, 10.91], "Al7": [3.64, 9.95, 5.71], "Al8": [3.08, 2.95, 3.03], "Al9": [7.51, 7.66, 7.08], "Al10": [2.18, 7.51, 7.16], "Al11": [1.83, 11.22, 3.83], "Al12": [6.96, 8.62, 1.97], "Al13": [2.19, 4.21, 10.55], "Al14": [5.76, 9.87, 7.3], "Al15": [10.49, 7.97, 8.12], "Al16": [3.35, 7.99, 3.95], "Al17": [9.15, 9.67, 6.65], "Al18": [6.52, 4.99, 7.15], "Al19": [3.69, 4.76, 7.68], "Al20": [0.63, 6.58, 3.05], "Al21": [6.01, 3.89, 3.07], "Al22": [1.27, 1.67, 9.15], "Al23": [0.73, 4.82, 7.98], "Al24": [4.48, 9.98, 11.96], "Al25": [3.67, 1.08, 7.48], "Al26": [9.79, 9.84, 0.86], "Al27": [8.98, 8.54, 3.68], "Al28": [6.01, 0.95, 4.86], "O29": [10.24, 7.44, 3.68], "O30": [5.06, 4.54, 6.18], "O31": [5.78, 8.12, 7.89], "O32": [2.93, 9.26, 12.14], "O33": [4.68, 3.32, 11.36], "O34": [6.28, 11.39, 8.22], "O35": [3.66, 9.77, 3.82], "O36": [6.63, 1.58, 10.04], "O37": [5.32, 7.27, 10.34], "O38": [10.09, 2.98, 1.81], "O39": [1.07, 9.0, 7.48], "O40": [0.77, 4.08, 6.37], "O41": [5.44, 10.29, 5.57], "O42": [0.46, 4.22, 11.29], "O43": [1.55, 10.29, 2.42], "O44": [3.02, 5.22, 11.67], "O45": [6.98, 7.52, 0.69], "O46": [7.69, 6.14, 8.09], "O47": [8.68, 1.22, 3.03], "O48": [7.25, 7.9, 3.64], "O49": [4.18, 0.28, 0.52], "O50": [7.74, 1.16, 5.55], "O51": [2.31, 2.41, 10.42], "O52": [10.23, 0.45, 0.96], "O53": [0.27, 0.42, 9.72], "O54": [9.72, 9.72, 8.47], "O55": [9.01, 9.88, 4.8], "O56": [10.26, 11.16, 6.45], "O57": [3.3, 7.43, 8.5], "O58": [2.97, 8.24, 5.68], "O59": [4.37, 3.88, 2.26], "O60": [5.69, 5.25, 0.71], "O61": [5.45, 10.11, 10.52], "O62": [1.9, 0.93, 7.68], "O63": [3.3, 1.22, 3.03], "O64": [0.28, 3.15, 8.94], "O65": [5.45, 9.47, 1.87], "O66": [0.24, 5.54, 1.71], "O67": [1.48, 5.52, 4.14], "O68": [8.82, 10.72, 10.93], "O69": [1.76, 3.27, 1.99], "O70": [2.75, 5.69, 6.45], "O71": [9.67, 4.9, 9.25], "O72": [4.7, 1.49, 6.03], "O73": [7.65, 5.92, 10.69], "O74": [6.75, 6.55, 5.87], "O75": [0.23, 9.13, 12.43], "O76": [4.26, 1.16, 9.24], "O77": [7.45, 0.59, 0.84], "O78": [3.0, 3.52, 4.79], "O79": [11.04, 1.0, 3.51], "O80": [6.07, 0.63, 3.05], "O81": [3.57, 3.02, 7.27], "O82": [3.94, 10.32, 7.51], "O83": [6.73, 5.32, 3.59], "O84": [9.31, 7.89, 6.76], "O85": [5.51, 2.81, 4.39], "O86": [8.62, 9.25, 2.06], "O87": [2.08, 10.88, 5.56], "O88": [7.45, 9.45, 6.97], "O89": [6.99, 2.94, 2.04], "O90": [8.87, 1.14, 8.38], "O91": [9.55, 7.43, 9.52], "O92": [2.03, 7.73, 2.71], "O93": [0.68, 6.58, 7.8], "O94": [9.08, 2.73, 10.78], "O95": [2.31, 4.74, 8.9], "O96": [7.19, 3.38, 7.35], "O97": [5.13, 5.57, 8.38], "O98": [4.78, 7.05, 3.93], "Si99": [5.76, 0.45, 9.37], "Si100": [4.46, 3.11, 5.73], "Si101": [4.83, 7.16, 8.81], "Si102": [6.31, 6.68, 4.28], "Si103": [10.15, 1.42, 2.19], "Si104": [8.62, 6.16, 9.44], "Si105": [10.14, 3.61, 10.1], "Si106": [9.62, 10.96, 9.47], "Si107": [6.41, 6.71, 11.4], "Si108": [1.71, 8.96, 1.54], "Si109": [1.9, 4.72, 5.42], "Si110": [0.46, 4.01, 1.42], "Si111": [4.44, 4.26, 0.63], "Si112": [7.24, 1.39, 2.17]}}, "gap_in_hse06_ev": 5.9, "gap_in_r2scan_ev": 4.75, "levels": [{"charges": "+2/+1", "above_valence_edge_in_hse06_ev": 0.2, "below_conduction_edge_in_hse06_ev": 5.7, "above_valence_edge_in_r2scan_ev": -0.94}, {"charges": "+1/0", "above_valence_edge_in_hse06_ev": 0.62, "below_conduction_edge_in_hse06_ev": 5.29, "above_valence_edge_in_r2scan_ev": -0.13}, {"charges": "+2/0", "above_valence_edge_in_hse06_ev": 0.41, "below_conduction_edge_in_hse06_ev": 5.49, "above_valence_edge_in_r2scan_ev": -0.53}], "vertical_levels": [{"from_charge": "+2", "to_charge": "+1", "above_valence_edge_in_hse06_ev": 5.43, "below_conduction_edge_in_hse06_ev": 0.47}, {"from_charge": "+1", "to_charge": "0", "above_valence_edge_in_hse06_ev": 2.6, "below_conduction_edge_in_hse06_ev": 3.3}], "u_by_charge_in_hse06_ev": {"+1": 0.42}, "states_in_hse06": [{"charge": "+2", "unpaired_electrons": 0, "carriers": "bound", "lowest_of_the_charges_tried_at_fermi_levels": "below 0.20 eV", "correction_included_in_hse06_ev": 1.02, "new_bonds_between_anions": ["O35–O43 at 1.47 Å"], "trapped_pairs": [{"what": "two holes, in a new bond", "mainly_on": [{"atom": "O35", "bonds": "O at 1.47, Al at 1.90 Å"}, {"atom": "O43", "bonds": "O at 1.47, Si at 1.78, Al at 1.83 Å"}]}], "other_minima": [{"uncorrected_energy_over_this_in_hse06_ev": 0.4, "unpaired_electrons": 0}], "unpaired_electrons_tried_in_either_method": [0], "starts": {"HSE06": 2, "r²SCAN": 10}, "largest_force_ev_per_angstrom": 0.024, "relaxed_positions_of_atoms_that_moved_over_0.15_angstrom": {"Al1": [4.56, 11.0, 2.57], "Al7": [3.52, 9.85, 5.75], "Al11": [1.8, 11.46, 3.95], "Al16": [3.06, 7.24, 4.18], "O35": [3.39, 9.77, 3.43], "O41": [5.23, 10.27, 5.39], "O43": [2.1, 10.06, 2.8], "O52": [10.47, 0.38, 1.12], "O67": [1.77, 5.82, 4.25], "O75": [0.35, 9.3, 12.67], "O77": [7.62, 0.64, 0.82], "O88": [7.37, 9.42, 6.77], "O90": [8.76, 1.13, 8.48], "O92": [2.03, 7.57, 2.69], "O98": [4.73, 6.95, 4.04], "Si108": [1.87, 8.78, 1.59]}}, {"charge": "+1", "unpaired_electrons": 1, "carriers": "bound", "lowest_of_the_charges_tried_at_fermi_levels": "above 0.20 eV and below 0.62 eV", "correction_included_in_hse06_ev": 0.26, "atoms_with_most_spin": [{"atom": "O82", "spin": 0.56, "bonds": "Al at 1.90, Al at 1.94, Al at 2.00 Å"}, {"atom": "O41", "spin": 0.43, "bonds": "Al at 1.82, Al at 1.84, Al at 1.91 Å"}], "other_minima": [{"uncorrected_energy_over_this_in_hse06_ev": 0.18, "unpaired_electrons": 1}, {"uncorrected_energy_over_this_in_hse06_ev": 0.32, "unpaired_electrons": 1}, {"uncorrected_energy_over_this_in_hse06_ev": 0.61, "unpaired_electrons": 1}], "unpaired_electrons_tried_in_either_method": [1], "starts": {"HSE06": 6, "r²SCAN": 8}, "largest_force_ev_per_angstrom": 0.012, "relaxed_positions_of_atoms_that_moved_over_0.15_angstrom": {"Al25": [3.68, 1.24, 7.49], "O41": [5.32, 10.39, 5.71], "O88": [7.46, 9.39, 6.79]}}, {"charge": "0", "unpaired_electrons": 0, "lowest_of_the_charges_tried_at_fermi_levels": "above 0.62 eV", "unpaired_electrons_tried_in_either_method": [0], "starts": {"HSE06": 2, "r²SCAN": 3}, "largest_force_ev_per_angstrom": 0.014}], "notes_on_the_results": {"warnings": ["HSE06 often shares a hole between two O in silica, as at five of our six sites of Al there, where spin resonance finds it on one."]}}